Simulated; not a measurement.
{"formula": "TlReOCl4", "space_group": "C2/m", "property": "relaxed structure and formation energy", "method": {"name": "r²SCAN+rVV10", "program": "our DFT code", "known_error": "On layered crystals in our tests, it missed measured formation enthalpies by 0.08 eV per atom and volumes by 1.9% on average. Its competing phases and elements may have used any of our builds. Put on one zero, their energies agreed within 0.13 meV per atom in nine of ten, but about one magnetic run in fifty ended in another state."}, "notes": ["The values with spin–orbit coupling rest on a further run, with no atom moved and the spins started along c. All the others leave it out. In our tests on six compounds, our DFT code and VASP differed by 0.01 eV per atom on average in the coupling's effect on the formation energy.", "The hull is built from a list of measured and predicted phases of these elements, in the same method. Most of those were relaxed by a learned potential and then loosely by DFT, which in a few left the potential's cell as it was.", "In our tests the cohesive energies of 22 transition metals missed by 0.4 eV per atom on average, and a compound carries its elements' errors in proportion.", "Without spin–orbit coupling, which lowers free atoms of Tl, Pb, Bi and Po, the cohesive energy is too high.", "A label such as Cl1 counts that element's sites, in the structure's order.", "The formation energy is relative to hcp Tl, hcp Re, O₂ molecules and Cl₂ molecules.", "Our list of phases has no other structure of this formula, so none was compared.", "Its gap is called direct or indirect in the zone of the magnetic cell, which is 4 times as large as the crystal's primitive cell and folds its bands.", "Without a U, the gap in r²SCAN+rVV10 of a compound with moments on an open d shell can be several times too narrow.", "The magnetic orders were compared without spin–orbit coupling, which is strong on Re, and can change which is lowest.", "r²SCAN+rVV10 can choose the wrong magnetic order, or give one to a crystal that really has none."], "caution": "Some of these results are doubtful; see the notes after them.", "structure": {"cell": {"a": 12.054, "b": 3.729, "c": 7.466, "beta": 109.32}, "sites": [["Tl", "2a", 0, 0, 0], ["Re", "2d", 0, 0.5, 0.5], ["O", "2c", 0, 0, 0.5], ["Cl", "4i", 0.3504, 0, 0.2009], ["Cl", "4i", 0.3598, 0, 0.6552]], "relaxed_in": "r²SCAN+rVV10", "before_relaxation": {"source": "a calculated one, made by putting other elements into a structure from the Materials Project or the Crystallography Open Database and relaxing it with the learned potential PET-OMat", "space_group": "C2/m", "cell": {"a": 13.388, "b": 3.782, "c": 7.698, "beta": 107.34}, "sites": [["Tl", "2a", 0, 0, 0], ["Re", "2d", 0, 0.5, 0.5], ["O", "2c", 0, 0, 0.5], ["Cl", "4i", 0.3692, 0, 0.2148], ["Cl", "4i", 0.3714, 0, 0.6532]]}}, "values": {"formation_energy_eV_per_atom": -1.215, "energy_above_hull_meV_per_atom": 13, "cohesive_energy_eV_per_atom": 3.85, "band_gap_eV": 0.44, "gap_is_direct": false, "least_direct_gap_eV": 0.46, "density_g_per_cm3": 5.75, "volume_Å3_per_atom": 22.62, "magnetic_order": "antiferromagnetic", "kind_of_order_is_decided_in_this_method": true, "net_moment_μB_per_formula_unit": 0.0, "formation_energy_with_spin_orbit_eV_per_atom": -1.182, "band_gap_with_spin_orbit_eV": 0.38, "dimensions_of_bonding": 2, "is_polar": false, "nearest_neighbours_Å": {"Re–O": 1.86, "Re–Cl": 2.34, "Tl–Cl": 3.17}, "neighbours": {"Tl": "8 Cl (4 at 3.17 and 4 at 3.28 Å) and 2 Tl at 3.73 Å [TlCl₈ cube]", "Re": "2 O at 1.86 Å (180° apart) and 4 Cl (2 at 2.34 and 2 at 2.36 Å) [ReO₂Cl₄ octahedron]", "O": "2 Re at 1.86 Å (180° apart)", "Cl1": "1 Re at 2.36 Å and 2 Tl at 3.28 Å", "Cl2": "1 Re at 2.34 Å and 2 Tl at 3.17 Å"}, "shortest_distances_of_other_pairs_Å": {"Re–Re": 3.73}, "lowest_mixture_of_other_formulas": [{"formula": "Tl2ReCl6", "space_group": "Fm-3m", "share_of_atoms": 0.643, "formation_energy_eV_per_atom": -1.159, "structure_is_from": "Alexandria"}, {"formula": "ReOCl4", "space_group": "P2_1/c", "share_of_atoms": 0.214, "formation_energy_eV_per_atom": -1.069, "structure_is_from": "the Materials Project"}, {"formula": "ReO3", "space_group": "Im-3", "share_of_atoms": 0.143, "formation_energy_eV_per_atom": -1.776, "structure_is_from": "the Materials Project"}], "energy_above_that_mixture_meV_per_atom": 13}, "notes_on_the_results": {"notes": ["DFT reaches this structure both by itself and after a learned potential has taken the relaxation's first steps. No distortion of lower symmetry was looked for, except any that an order of spins or orbitals brings, so the crystal may be unstable against one.", "Through its 8 Cl, Tl shares faces with 2 Tl, and edges with 4 Re. Through its 2 O and 4 Cl, Re shares edges with 4 Tl, and corners with 2 Re (Re–O–Re 180°).", "The strongest bonds, judged by their lengths, form layers, and the shortest contact between those is Cl–Cl at 3.43 Å.", "In its magnetic order, a distortion shifts atoms by up to 0.01 Å, which is averaged out in the structure that is given.", "Spin–orbit coupling changes the gap by at most a third, and on average narrows the direct gaps by under a third of the least one, so the bands are taken not to be inverted by it."]}, "run_times": {"relaxation_and_ground_state": ["Our DFT code, r²SCAN+rVV10 single point, 4 runs (7 atoms): from 9 s (60 k-points, spin-polarised) to 15 s (144 k-points, spin-polarised, light settings) on 4 vCPUs (Intel Xeon), summing to 44 s.", "Our DFT code, r²SCAN+rVV10 single point, 23 runs (spin-polarised, light settings): from 3 s (7 atoms, 200 k-points) to 35 s (28 atoms, 60 k-points) on 16 vCPUs, summing to 4.7 min.", "Our DFT code, r²SCAN+rVV10 relaxation, 7 runs (spin-polarised): from 15 s (7 atoms, 240 k-points, 6 steps) to 42 s (28 atoms, 75 k-points, 2 steps) on 16 vCPUs, summing to 2.9 min.", "Our DFT code, r²SCAN+rVV10 single point with band energies, 3 runs (28 atoms, spin-polarised): from 9 s (24 k-points, bands at 11 k-points) to 89 s (75 k-points, bands at 140 k-points) on 16 vCPUs, summing to 2.5 min.", "Our DFT code, r²SCAN+rVV10+SOC single point with band energies, 2 runs (28 atoms, 24 k-points): 33 s (with a search for the band edges over many further k-points) and 1.8 min (bands at 11 k-points) on 16 vCPUs.", "Together these used 3.4 vCPU-hours."]}}